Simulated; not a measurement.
{"formula": "Cs2CdSn3Se8", "space_group": "P2_12_12_1", "property": "point defect", "of": {"defect": "interstitial H"}, "method": {"name": "r²SCAN+rVV10 supercell at one k-point, searched from several starting structures in PBEsol, corrected for its size, and set against HSE06's band edges", "program": "VASP 6.6.1, with our DFT code for the band edges and the permittivity, and pydefect 0.10.1 for the correction"}, "notes": ["Charges from +1 to −1 were calculated, in a supercell of 112 atoms whose images lie 15.0 Å apart. There, at one mean-value k-point, away from Γ, VASP relaxed eleven defect structures with PBEsol, and then, with r²SCAN+rVV10, the best at each charge that the defect held. A relaxation stops, often at its first step in the second functional, once it is predicted to gain under 4 meV more in the first or 8 meV in the second, and that gain is counted. One that runs out of steps may have up to 50 meV left. The size correction (after Kumagai and Oba) uses a static permittivity taken as 7.8 to 11.7 by axis. In our DFT code's perturbation theory with r²SCAN a polar vibration is too near zero in frequency to fix the permittivity, and that vibration is taken as real and very soft.", "H₂ is taken as no richer than at 1000 K and 1 bar, and all else is at 0 K.", "Only its likeliest places were calculated, so a lower one may have been missed. Only the nearest neighbours are listed, so longer bonds may be left out.", "The remaining notes are on the crystal's structure and ground state.", "The gap in r²SCAN+rVV10 is typically 20 to 30% too narrow, by our tests."], "caution": "Some of these results are doubtful; see the notes after them.", "structure": {"cell": {"a": 7.962, "b": 12.67, "c": 18.559}, "sites": [["Cs", "4a", 0.2442, 0.1844, 0.1565], ["Cs", "4a", 0.249, 0.8787, 0.0499], ["Cd", "4a", 0.0169, 0.9978, 0.3461], ["Sn", "4a", 0.0077, 0.479, 0.6535], ["Sn", "4a", 0.2341, 0.4258, 0.9847], ["Sn", "4a", 0.2393, 0.4433, 0.3231], ["Se", "4a", 0.0088, 0.1163, 0.9499], ["Se", "4a", 0.0151, 0.107, 0.7376], ["Se", "4a", 0.0253, 0.8751, 0.2298], ["Se", "4a", 0.0337, 0.8682, 0.4587], ["Se", "4a", 0.2358, 0.6323, 0.1588], ["Se", "4a", 0.2352, 0.6239, 0.9542], ["Se", "4a", 0.2411, 0.8596, 0.8506], ["Se", "4a", 0.2411, 0.6418, 0.3546]], "relaxed_in": "r²SCAN+rVV10", "starting_structure": "a measured one from the Crystallography Open Database"}, "values": {"host_band_gap_eV": 2.02, "stable_charges": null, "transition_levels": [{"charges": "+1/0", "above_valence_band_eV": null, "below_conduction_band_eV": null}, {"charges": "0/-1", "above_valence_band_eV": null, "below_conduction_band_eV": null}], "formation_energy_with_fermi_level_at_valence_band_top_eV": {"+1": 0.06, "0": null, "-1": 3.57}, "formation_energy_with_fermi_level_in_mid_gap_eV": null, "growth_for_these_energies": {"favours_the_defect": "most", "chemical_potentials_from_elements_at_0_K_eV": {"H": -0.71}, "in_equilibrium_with": ["H₂ gas at 1000 K and 1 bar"]}, "unpaired_electrons": {"+1": 0, "0": 1, "-1": 0}}, "ground_state": {"method": "r²SCAN+rVV10", "program": "our DFT code", "energy_above_hull_meV_per_atom": 0, "magnetic_order": "none"}, "notes_on_the_results": {"notes": ["Aligned by the mean electrostatic potential, HSE06's valence-band top lies 0.27 eV below r²SCAN+rVV10's, and its conduction-band bottom 0.23 eV above r²SCAN+rVV10's, whose gap is 1.52 eV with the supercell's settings. These values leave out spin–orbit coupling, which narrows the ground state's gap by 0.08 eV. Unless it is said below, a deep level stays put while those edges move, so its depth changes by that edge's shift.", "At a charge of +1, it has 1 Se at 1.49 Å. At a charge of −1, it has 1 Se at 1.49 Å, and one Se atom has moved 0.8 Å towards it. At a charge of 0 the defect has the localised electron. 29% of its orbital is on one Sn, with 59% in all on four Se nearby. The Sn's 4 bonds to Se, of 2.47 to 2.62 Å, lengthen by between 0.07 and 0.19 Å.", "The following capture's numbers are only for information, and aren't settled, since the energy of one of its two charges isn't. At a charge of 0 the defect can capture a hole from the valence-band top, which frees 1.70 eV. The atoms then move, by 6.3 amu^½ Å in mass-weighted distance, and give 0.66 eV to phonons, so the emission peaks at 1.04 eV. Of that relaxation, 0.08 eV is the correction for the cell's size, mostly for the ions' polarisation beyond it. The motion and its forces are only those within the cell. By the forces that set off that motion, the phonons' mean energy is 29 meV, and so the Huang–Rhys factor is 22. That makes the band 0.33 eV wide at half its height in the cold, and 0.46 eV at 300 K. The two states' parabolas cross 0.41 eV up, which is the classical barrier to capture without light. Any error in HSE06's gap passes into these energies.", "At a charge of 0 the electron is loosely trapped. In our tests such ones came out up to 1.1 eV deeper than in HSE06, so that charge's energy and levels aren't settled. That charge may be the lowest in mid-gap, so the energy there isn't settled. H is bonded at −1 as it is at +1, so it isn't a hydride there, and the two electrons are on the host.", "These numbers aren't settled, and are only for information. The charges that came out stable are +1, 0 and −1. With the Fermi level at the valence-band top, the formation energy came out at 1.76 eV at a charge of 0. A localised carrier's energy is from an orbital of the distorted cell without it, and moves with its band edge from r²SCAN to HSE06. Counted from the valence-band top, the runs put the level (+1/0) at 1.70 eV and the level (0/−1) at 1.81 eV. In mid-gap the formation energy came out at 1.07 eV."], "on_the_method": {"known_error": "This sort of defect wasn't checked systematically, but donors' levels deeper than 0.1 eV were 0.4 eV from measured ones on average, and anion vacancies' 0.6 eV; formation energies were 0.5 eV off for Schottky and Frenkel pairs, nearly all in halides, and a like calculation of neutral oxygen vacancies was 0.8 eV off."}}, "run_times": {"this_property": ["Our DFT code, r²SCAN single point, 2 runs (56 atoms): 22 s (6 k-points) and 2.6 min (24 k-points) on 16 vCPUs.", "Our DFT code, r²SCAN single point with band energies, 3 runs (56 atoms, 6 k-points): from 2.4 min (bands at 27 k-points) to 6.4 min (bands at 14 k-points) on 16 vCPUs (Intel Xeon), summing to 13 min.", "Our DFT code, HSE06 single point with band energies (56 atoms, 4 k-points, bands at 1 k-point): 24 min on 32 vCPUs (Intel Xeon).", "Our DFT code, r²SCAN single point with band energies (56 atoms, 18 k-points, bands at 4 k-points): 55 s on 16 vCPUs (AMD EPYC).", "Our DFT code, r²SCAN DFPT Γ-point phonons, permittivity and Born charges with their ground state (56 atoms, 12 k-points, 24-point k-mesh for the density and further k-points of its own for the field's response): 31 min on 16 vCPUs (AMD EPYC).", "pydefect, finite-size charge corrections, 18 runs: 2 to 5 s each on 4 vCPUs (AMD EPYC), summing to 52 s.", "Its runs, timed or not, include those on the perfect crystal, and any on an element, but not those behind its hull of competing phases."]}}